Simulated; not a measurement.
{"formula": "Li2PbO3", "space_group": "C2/c", "property": "effective masses", "method": {"name": "r²SCAN without spin–orbit coupling or phonons, as the bare bands' conductivity masses, averaged over each edge's carriers at 300 K", "program": "The DFT code and BoltzTraP2 26.3.1", "known_error": "In our tests against HSE06 with spin–orbit coupling, r²SCAN's mean masses were 8% off for the electrons of 12 semiconductors and 13% off for the holes of nine, which were mostly too light."}, "notes": ["A carrier's mass is the harmonic mean over directions.", "The distance to the next band is the least at one k-point, among the states within 0.1 eV of the edge.", "Coordinates of k are in the reciprocal axes of the conventional cell.", "The remaining notes are on the crystal's structure and ground state.", "The gap in r²SCAN is typically 20 to 30% too narrow, by our tests."], "caution": "The crystal's structure or ground state is in some doubt; see the notes after the results.", "values": {"electron_mass_mₑ": 0.38, "electron_masses_by_direction_mₑ": {"at 11° from [101]": 0.33, "along b": 0.39, "at 11° from [10−1]": 0.43}, "electron_density_of_states_mass_mₑ": 0.37, "effective_density_of_conduction_states_at_300_K_per_cm3": 5.7e+18, "conduction_bottom_at": "Γ", "distance_to_the_next_conduction_band_eV": 3.59, "hole_mass_mₑ": 1.7, "hole_masses_by_direction_mₑ": {"at 2° from [101]": 1.0, "along b": 2.1, "along [10−1]": 3.5}, "hole_density_of_states_mass_mₑ": 3.8, "effective_density_of_valence_states_at_300_K_per_cm3": 1.9e+20, "valence_top_at": "zone-boundary point k = (0, 1, 0)", "distance_to_the_next_valence_band_eV": 0.02}, "structure": {"cell": {"a": 5.398, "b": 9.28, "c": 5.464, "beta": 110.57}, "sites": [["Li", "4e", 0, 0.2425, 0.25], ["Li", "4e", 0, 0.9194, 0.25], ["Pb", "4e", 0, 0.5895, 0.25], ["O", "4c", 0.25, 0.25, 0], ["O", "8f", 0.2427, 0.4205, 0.5098]], "relaxed_in": "r²SCAN", "starting_structure": "a calculated one from the Materials Project"}, "ground_state": {"method": "r²SCAN", "program": "dft", "energy_above_hull_meV_per_atom": 0, "magnetic_order": "none"}, "notes_on_the_results": {"notes": ["The remaining notes are on the crystal's structure and ground state.", "Learned potentials relaxed some other structures of this formula and put them higher, and DFT didn't calculate them, so one may still be lower."]}, "run_times": {"this_property": ["r²SCAN single point with band energies, 5 runs (12 atoms, 84 k-points): from 7 s (bands at 129 k-points) to 10 s (bands at 258 k-points) on 16 vCPUs (AMD EPYC), summing to 43 s.", "BoltzTraP2, band interpolation and Boltzmann transport (12 atoms, 6 bands, 649 irreducible k-points): 12 s on 4 vCPUs (AMD EPYC).", "Together these used 12 vCPU-minutes."]}}